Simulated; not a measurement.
{"formula": "CrFe", "space_group": "P4/nmm", "property": "relaxed structure and formation energy", "method": {"name": "r²SCAN", "program": "dft", "known_error": "On magnetic metals in our tests, it missed measured formation enthalpies by 0.08 eV per atom and volumes by 2% on average. Its competing phases and elements may have used any of our builds. Put on one zero, their energies agreed within 0.13 meV per atom in nine of ten, but about one magnetic run in fifty ended in another state."}, "notes": ["A learned potential took the relaxation's first steps, and DFT finished it. No distortion of lower symmetry was looked for, except any that an order of spins or orbitals brings, so the crystal may be unstable against one.", "The hull is built from a list of measured and predicted phases of these elements, in the same method. Most of those were relaxed by a learned potential and then loosely by DFT, which in a few left the potential's cell as it was.", "In our tests the cohesive energies of 22 transition metals missed by 0.4 eV per atom on average, and a compound carries its elements' errors in proportion.", "The states at the Fermi level are averaged over about 0.1 eV.", "A label such as Cr1 counts that element's sites, in the structure's order.", "The formation energy is relative to antiferromagnetic bcc Cr and ferromagnetic bcc Fe.", "r²SCAN puts the magnetic metals Cr, Fe and Co too low in energy beside many of their compounds, so one that has been made can seem unstable, most of all where that element is among its competing phases. In our tests, the formation energies of CoSb, Co₂P, Zr₂Co, HfCo₂, FeGe, FeSi and Cr₃Si lay about 0.1 to 0.2 eV per atom above measured ones, but those of Pt's alloys with Cr or Fe (CrPt₃, FePt, FePt₃ and Fe₃Pt) lay about as far below.", "r²SCAN can give a metal moments that are too large, or that the real one lacks, and can choose the wrong order."], "structure": {"origin_choice": 2, "cell": {"a": 4.078, "c": 5.921}, "sites": [["Cr", "2a", 0.75, 0.25, 0], ["Cr", "2c", 0.25, 0.25, 0.2384], ["Fe", "2b", 0.75, 0.25, 0.5], ["Fe", "2c", 0.25, 0.25, 0.743]], "relaxed_in": "r²SCAN", "before_relaxation": {"source": "a calculated one from the Alexandria database", "space_group": "P4/nmm", "origin_choice": 2, "cell": {"a": 4.032, "c": 5.627}, "sites": [["Cr", "2a", 0.75, 0.25, 0], ["Cr", "2c", 0.25, 0.25, 0.2462], ["Fe", "2b", 0.75, 0.25, 0.5], ["Fe", "2c", 0.25, 0.25, 0.7457]]}}, "values": {"formation_energy_eV_per_atom": 0.211, "energy_above_hull_meV_per_atom": 211, "cohesive_energy_eV_per_atom": 3.87, "band_gap_eV": 0.0, "states_at_fermi_level_per_eV_per_atom": 0.6, "unenhanced_sommerfeld_coefficient_mJ_per_K2_per_mol_of_atoms": 1.41, "density_g_per_cm3": 7.28, "volume_Å3_per_atom": 12.31, "magnetic_order": "ferrimagnetic", "kind_of_order_is_decided_in_this_method": true, "net_moment_μB_per_formula_unit": 2.71, "dimensions_of_bonding": 3, "is_polar": false, "nearest_neighbours_Å": {"Cr–Cr": 2.48, "Fe–Fe": 2.5}, "neighbours": {"Cr1": "8 Cr (4 at 2.48 and 4 at 2.88 Å) and 6 Fe (4 at 2.54 and 2 at 2.96 Å)", "Cr2": "4 Cr at 2.48 Å and 10 Fe (4 at 2.56 and 6 at 2.89 to 2.99 Å)", "Fe1": "8 Fe (4 at 2.50 and 4 at 2.88 Å) and 6 Cr (4 at 2.56 and 2 at 2.96 Å)", "Fe2": "4 Fe at 2.50 Å and 10 Cr (4 at 2.54 and 6 at 2.89 to 2.99 Å)"}, "lowest_mixture_of_other_formulas": [{"formula": "Cr", "share_of_atoms": 0.5}, {"formula": "Fe", "share_of_atoms": 0.5}], "energy_above_that_mixture_meV_per_atom": 211}, "measured": ["Measured on Fe0.5Cr0.5 (alloy, Im-3m): saturation moment per atom 0.93 μB (saturation magnetisation at 0 K)."], "notes_on_the_results": {"notes": ["Another structure of this formula, one from Alexandria in space group Cmme, lies 18 meV per atom below the crystal. That structure has a formation energy of 0.193 eV per atom and 11.4 Å³ per atom, and is listed with 4 atoms in its primitive cell. On its own mesh of k-points, that structure's gap is zero in r²SCAN."]}, "run_times": {"relaxation_and_ground_state": ["The learned potential PET-OMat, first guess at the structure, which DFT may not use (8 atoms): 9 s on 4 vCPUs (AMD EPYC).", "r²SCAN single point, 6 runs (8 atoms, spin-polarised): from 28 s (96 k-points) to 4.6 min (294 k-points, light settings) on 4 vCPUs (Intel Xeon), summing to 11 min.", "r²SCAN relaxation, 6 runs (spin-polarised): from 8 s (8 atoms, 400 k-points, 7 steps) to 52 s (8 atoms, 392 k-points, 10 steps) on 16 vCPUs, summing to 2.7 min.", "r²SCAN single point, 56 runs: from 10 s (8 atoms, 360 k-points, light settings) to 91 s (8 atoms, 360 k-points, spin-polarised, light settings) on 4 vCPUs (Intel Xeon), summing to 30 min.", "r²SCAN single point, 18 runs (16 atoms, spin-polarised, light settings): from 5 s (196 k-points) to 23 s (200 k-points) on 16 vCPUs, summing to 4.0 min.", "r²SCAN single point with band energies (8 atoms, 864 k-points, bands at 209 k-points, spin-polarised): 20 s on 16 vCPUs (Intel Xeon).", "Together these used 4.6 vCPU-hours."]}}